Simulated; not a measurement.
{"formula": "CsLiOs2O8", "space_group": "C2/m", "property": "magnetic ground state among collinear orders", "method": {"name": "r²SCAN", "program": "dft", "known_error": "On insulators without a U in our tests, it told rightly whether a magnet has a net moment or is an antiferromagnet in 124 of 135, missed measured ordered moments by 0.4 μB on average, and gave an order to 9 of 22 that really have none. Its competing phases and elements may have used any of our builds. Put on one zero, their energies agreed within 0.13 meV per atom in nine of ten, but about one magnetic run in fifty ended in another state."}, "notes": ["The moments are spins alone, and a site's is that within a sphere whose radius is about 0.4 of its atom's shortest bond.", "A label such as O1 counts that element's sites, in the structure's order.", "The values with spin–orbit coupling rest on a further run, with no atom moved and the spins started along c. All the others leave it out."], "caution": "Some of these results are doubtful; see the notes after them.", "values": {"magnetic_order": "antiferromagnetic", "kind_of_order_is_decided_in_this_method": true, "net_moment_μB_per_formula_unit": 0.0, "site_moments_μB": {"Os": [0.29, -0.29], "O1": [0.08, -0.08], "O2": [0.09, -0.09], "O3": [0.1, -0.1]}, "with_spin_orbit": {"sizes_of_spin_moments_μB": {"Os": 0.28}}, "without_it_on_the_same_k_points": {"sizes_of_spin_moments_μB": {"Os": 0.29}}, "list_of_orders": [{"order": "the ground state's order (spins opposed in all of the Os–Os pairs at 4.00 Å, half at 4.84 Å and all at 5.42 Å)", "energy_meV_per_magnetic_atom": -3.9}, {"order": "spins opposed in none of the Os–Os pairs at 4.00 Å, half at 4.84 Å and all at 5.42 Å", "energy_meV_per_magnetic_atom": -3.5}, {"order": "spins opposed in none of the Os–Os pairs at 4.00 Å, none at 4.84 Å and all at 5.42 Å", "energy_meV_per_magnetic_atom": -2.0}, {"order": "spins opposed in all of the Os–Os pairs at 4.00 Å, half at 4.84 Å and none at 5.42 Å", "energy_meV_per_magnetic_atom": -2.0}, {"order": "parallel spins", "energy_meV_per_magnetic_atom": 0}]}, "structure": {"cell": {"a": 8.433, "b": 5.96, "c": 8.622, "beta": 96.85}, "sites": [["Cs", "2a", 0, 0, 0], ["Li", "2c", 0, 0, 0.5], ["Os", "4i", 0.3879, 0, 0.6919], ["O", "4i", 0.2446, 0, 0.5309], ["O", "4i", 0.3353, 0, 0.8814], ["O", "8j", 0.007, 0.2494, 0.3198]], "relaxed_in": "r²SCAN", "starting_structure": "a calculated one from the Alexandria database"}, "ground_state": {"method": "r²SCAN", "program": "dft", "energy_above_hull_meV_per_atom": 26}, "notes_on_the_results": {"notes": ["By their coarse meshes of k-points, the list's energies can be several meV off.", "Spins are opposed in all of the Os–Os pairs at 4.00 Å and in half at 4.84 Å. The spins form (110) layers 1.1 to 3.8 Å apart, two up and two down.", "This is the lowest state found from 18 collinear starts. The list's distances and energies, per Os, are from rougher runs with fewer k-points, on the structure relaxed from parallel spins. With the full k-points, and relaxed only where that promised a gain, this state lies 3.9 meV per Os below parallel spins. Relaxing this order promised next to no gain, so its structure is the one to which the parallel start relaxed. The list leaves out further states, from −1.9 up.", "In r²SCAN, a gap as narrow as this crystal's is often half the real one, or less."]}}